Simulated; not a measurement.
{"formula": "Ba3FeSn2O9", "space_group": "P-3m1", "property": "relaxed structure and formation energy", "method": {"name": "r²SCAN+U (U = 2.5 eV on Fe)", "program": "dft", "known_error": "On oxides and halides with a U in our tests, it missed measured formation enthalpies by 0.03 eV per atom and volumes by 1% on average. Its competing phases and elements may have used any of our builds. Put on one zero, their energies agreed within 0.13 meV per atom in nine of ten, but about one magnetic run in fifty ended in another state."}, "notes": ["A learned potential took the relaxation's first steps, and DFT finished it. No distortion of lower symmetry was looked for, except any that an order of spins or orbitals brings, so the crystal may be unstable against one.", "The values with spin–orbit coupling rest on a further run, with no atom moved and the spins started along c. All the others leave it out.", "The hull is built from a list of measured and predicted phases of these elements, in the same method. Most of those were relaxed by a learned potential and then loosely by DFT, which in a few left the potential's cell as it was.", "The energies of the metals with a U, and of O₂, F₂ and Cl₂, each have a shift that is fitted to measured formation enthalpies.", "The states at the Fermi level are averaged over about 0.1 eV.", "A label such as Ba1 counts that element's sites, in the structure's order.", "The formation energy is relative to bcc Ba, Fe's fitted energy, grey Sn and O₂'s fitted energy.", "Our list of phases has no other structure of this formula, so none was compared.", "r²SCAN+U can choose the wrong magnetic order, or give one to a crystal that really has none."], "caution": "Some of these results are doubtful; see the notes after them.", "values": {"formation_energy_eV_per_atom": -2.394, "energy_above_hull_meV_per_atom": 43, "band_gap_eV": 0.0, "states_at_fermi_level_per_eV_per_atom": 0.08, "unenhanced_sommerfeld_coefficient_mJ_per_K2_per_mol_of_atoms": 0.19, "density_g_per_cm3": 6.92, "volume_Å3_per_atom": 13.59, "magnetic_order": "ferromagnetic", "kind_of_order_is_decided_in_this_method": true, "net_moment_μB_per_formula_unit": 4.0, "formation_energy_with_spin_orbit_eV_per_atom": -2.39, "band_gap_with_spin_orbit_eV": 0.0, "states_at_fermi_level_with_spin_orbit_per_eV_per_atom": 0.08, "dimensions_of_bonding": 3, "is_polar": false, "nearest_neighbours_Å": {"Fe–O": 1.99, "Sn–O": 2.05, "Ba–O": 2.85}, "neighbours": {"Ba1": "12 O (6 at 2.88 and 6 at 2.90 Å) [BaO₁₂ cuboctahedron]", "Ba2": "12 O (3 at 2.85, 6 at 2.88 and 3 at 2.92 Å) [BaO₁₂ cuboctahedron]", "Fe": "6 O at 1.99 Å [FeO₆ octahedron]", "Sn": "6 O (3 at 2.05 and 3 at 2.08 Å) [SnO₆ octahedron]", "O1": "2 Sn at 2.05 Å (180° apart) and 4 Ba (2 at 2.88 and 2 at 2.92 Å)", "O2": "1 Fe at 1.99 Å, 1 Sn at 2.08 Å (Fe–O–Sn 180°) and 4 Ba (1 at 2.85, 2 at 2.88 and 1 at 2.90 Å)"}, "shortest_distances_of_other_pairs_Å": {"Ba–Sn": 3.48, "Ba–Fe": 3.52}, "lowest_mixture_of_other_formulas": [{"formula": "BaSnO3", "space_group": "Pm-3m", "share_of_atoms": 0.667, "formation_energy_eV_per_atom": -2.552, "structure_is_from": "the Materials Project"}, {"formula": "BaFeO3", "space_group": "R3m", "share_of_atoms": 0.333, "formation_energy_eV_per_atom": -2.208}], "energy_above_that_mixture_meV_per_atom": 43}, "structure": {"cell": {"a": 5.766, "c": 7.081}, "sites": [["Ba", "1a", 0, 0, 0], ["Ba", "2d", "1/3", "2/3", 0.3383], ["Fe", "1b", 0, 0, 0.5], ["Sn", "2d", "1/3", "2/3", 0.8301], ["O", "3e", 0.5, 0, 0], ["O", "6i", 0.1632, 0.8368, 0.6615]], "relaxed_in": "r²SCAN+U (U = 2.5 eV on Fe)", "before_relaxation": {"source": "a calculated one from the Alexandria database", "space_group": "P-3m1", "cell": {"a": 5.879, "c": 7.215}, "sites": [["Ba", "1a", 0, 0, 0], ["Ba", "2d", "1/3", "2/3", 0.3378], ["Fe", "1b", 0, 0, 0.5], ["Sn", "2d", "1/3", "2/3", 0.8297], ["O", "3e", 0.5, 0, 0], ["O", "6i", 0.1648, 0.8352, 0.6643]]}}, "notes_on_the_results": {"notes": ["Through its 12 O, Ba1 shares faces with 6 Ba, 2 Fe and 6 Sn, and corners with 12 Ba. Through its 12 O, Ba2 shares faces with 6 Ba, 3 Fe and 5 Sn, and corners with 12 Ba. Through its 6 O, Fe shares faces with 8 Ba, and corners with 6 Sn. Through its 6 O, Sn shares faces with 8 Ba, and corners with 3 Fe and 3 Sn (Sn–O–Sn 180°).", "The relaxed crystal is itself among the listed phases, one from Alexandria.", "The Fe ions lie on a symmetry axis and, by a rough count from the net moment, may have their d level partly filled, and no run started from a Jahn–Teller distortion that alternates from ion to ion. So r²SCAN+U could have missed a gap that needs such a distortion, or an order of the orbitals or charges.", "Occupations of the d shells' natural orbitals, out of 1 for each spin, with U = 2.5 eV on Fe: Fe, majority 1.00 × 3, 0.91 × 2 and minority 0.28 × 2, 0.14 × 3.", "The electrons with a U may settle in several states, and this is the lowest that a search found in this cell.", "Its Fermi level lies about 0.5 eV below a gap of about 1.7 eV, with 1 hole between them for every 15 atoms.", "The crystal comes out as a metal with its U, which suits insulators: a U favours moments, and an order of charges or orbitals that would open a gap can be missed."]}, "run_times": {"relaxation_and_ground_state": ["The learned potential PET-OMat, first guess at the structure, which DFT may not use (15 atoms): 8 s on 4 vCPUs (Intel Xeon).", "r²SCAN+U single point, 6 runs (15 atoms, spin-polarised): from 10 s (36 k-points, light settings) to 23 s (4×4×4 k-mesh) on 4 vCPUs (AMD EPYC), summing to 88 s.", "r²SCAN+U single point, 8 runs (spin-polarised): from 10 s (15 atoms, 240 k-points, light settings) to 33 s (30 atoms, 243 k-points) on 16 vCPUs (AMD EPYC), summing to 2.8 min.", "r²SCAN+U search for the lowest filling of the orbitals, 2 runs (15 atoms, 18 k-points, spin-polarised, light settings): 8 s each on 4 vCPUs (AMD EPYC).", "r²SCAN+U relaxation (15 atoms, 243 k-points, spin-polarised, 5 steps): 18 s on 16 vCPUs (AMD EPYC).", "r²SCAN+U single point (15 atoms, 144 k-points, light settings): 11 s on 4 vCPUs (AMD EPYC).", "r²SCAN+U single point with band energies, 2 runs (15 atoms, 486 k-points, spin-polarised): 17 s (bands at 13 k-points) and 31 s (bands at 131 k-points) on 16 vCPUs (AMD EPYC).", "r²SCAN+U single point with density of states (15 atoms, 100 k-points, 800-point k-mesh for the density of states, spin-polarised): 25 s on 16 vCPUs (AMD EPYC).", "r²SCAN+U+SOC single point with density of states (15 atoms, 100 k-points, 800-point k-mesh for the density of states): 1.8 min on 16 vCPUs (AMD EPYC).", "Together these used 1.8 vCPU-hours."]}}